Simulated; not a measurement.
{"material": "amorphous Ta₇₀Al₁₃Si₉Sc₈ oxide", "family": "amorphous high-κ oxides", "design": {"base": "Ta", "second": "Si", "second_percent": 9, "third": "Al", "third_percent": 13, "fourth": "Sc", "fourth_percent": 8, "nitrogen": 0}, "nominal_atomic_percent": {"Al": 4.01, "O": 69.18, "Sc": 2.47, "Si": 2.77, "Ta": 21.57}, "method": "One cell of this glass, which learned potentials quenched from the melt and DFT then relaxed. One cell's values scatter about the glass's. Springs kept the hot anions from pairing. So fast a quench leaves more disorder than a real glass has, and the composition may really crystallise or unmix. VASP then calculated the cells in r²SCAN+rVV10 at one k-point, without spin. A cell counts as relaxed if no force is over 0.15 eV/Å. A learned potential proposes how the ions follow a strain or a field, and directions in which it slides are pinned. That can leave one cell's modulus a fifth too high. The moduli are Voigt's averages, an upper bound. Neighbours are counted within 1.32 times the cation's usual distance to its three nearest anions, and their means are over the cations. The mean bond length averages each kind of bond's median. The formation energy is from the elements' crystals and molecules, whose runs had their own cutoff and k-meshes, with no correction. The electrons' responses are plain r²SCAN's. The spectrum is of independent electrons on a finer mesh, with the empty bands raised by HSE06's shift. Tauc's line is fitted where α is 30,000 to 200,000 per cm, and no gap is given where it ends well below the cells' lowest transitions. The index is at 633 nm, from ε∞ in a finite field, with that spectrum's dispersion.", "check_against_measurements": {"summary": "Against measurements on dense films and bulk glasses of oxides and oxynitrides, this method's mean error, and its root-mean-square error in a change, were: density 1% low and 5% (45 cases); Young's modulus 18% low and 21% (29 cases); index 1% high and 3% (34 cases); dielectric constant κ 3% low and 37% (76 cases); Tauc gap 13% low and 23% (31 cases, and 1 with no value). Over amorphous materials of all sorts, they were 1% high and 2% for 50 bond lengths, and 1% high and 13% for 53 coordination numbers. No formation energy or thermal conductivity was compared.", "properties": {"density": {"bar": "met", "least_change_taken_as_resolved": "12%"}, "Young's modulus": {"bar": "missed, with an error in a change of 21% (23% among films), against a bar of 11% and 64% for predicting no change", "least_change_taken_as_resolved": "26%"}, "refractive index": {"bar": "missed, with an error in a change of 4.1% among films, against a bar of 3.5% and 19% for predicting no change", "least_change_taken_as_resolved": "7%"}, "dielectric constant κ": {"bar": "missed, with an error in a change of 37% (45% among films), against a bar of 15% and 90% for predicting no change", "least_change_taken_as_resolved": "57%"}, "Tauc gap": {"bar": "missed, with an error in a change of 23%, against a bar of 9% and 39% for predicting no change", "least_change_taken_as_resolved": "26%"}, "mean bond length": {"bar": "missed, with an error in a change of 2.7% among films, against a bar of 2% and 22% for predicting no change", "least_change_taken_as_resolved": "4%"}, "mean coordination number": {"bar": "missed, with an error in a change of 13% (15% among films), against a bar of 10% and 69% for predicting no change", "least_change_taken_as_resolved": "17%"}}}, "atoms_in_the_cell": {"Al": 4, "O": 70, "Sc": 2, "Si": 3, "Ta": 22}, "density_g_per_cm3": 6.608, "youngs_modulus_gpa": 99.041, "mean_coordination": 5.258, "mean_bond_length_angstrom": 1.928, "formation_energy_ev_per_atom": -3.073, "bulk_modulus_gpa": 77.893, "shear_modulus_gpa": 38.445, "failures": [], "structure_from_the_learned_potential": {"cubic_cell_side_angstrom": 11.094, "positions_angstrom": {"Al": [[10.705, 0.747, 2.976], [5.831, 9.508, 7.048], [5.013, 1.473, 7.8], [8.439, 5.21, 0.001]], "O": [[4.798, 6.445, 5.621], [5.923, 4.597, 6.674], [7.389, 6.631, 10.776], [5.892, 2.681, 8.748], [3.293, 11.058, 4.501], [3.063, 10.965, 0.624], [8.053, 1.299, 5.809], [9.527, 7.523, 6.467], [3.94, 2.235, 6.654], [1.377, 3.144, 8.365], [1.552, 5.64, 9.962], [5.06, 7.122, 0.749], [7.345, 6.574, 4.826], [1.78, 7.988, 0.468], [3.868, 7.019, 9.585], [4.067, 9.838, 6.631], [9.893, 4.763, 5.055], [0.993, 6.612, 5.757], [10.794, 10.75, 10.073], [8.605, 10.15, 0.156], [5.722, 5.664, 8.924], [10.673, 2.29, 6.156], [10.188, 2.671, 9.8], [0.15, 0.222, 4.591], [2.817, 8.293, 4.798], [7.141, 8.182, 2.078], [8.159, 5.863, 8.042], [0.51, 4.062, 2.941], [4.719, 3.923, 4.082], [9.561, 2.105, 3.699], [6.209, 2.693, 1.797], [5.436, 9.268, 10.266], [1.768, 4.072, 5.286], [6.128, 0.143, 7.476], [3.715, 0.554, 8.658], [1.298, 9.173, 6.714], [4.924, 4.001, 0.172], [10.053, 1.413, 1.298], [5.673, 7.961, 7.94], [1.517, 0.763, 6.891], [0.334, 6.752, 3.22], [1.259, 1.41, 2.498], [7.48, 4.028, 10.076], [8.827, 8.216, 9.139], [4.792, 7.84, 3.246], [3.367, 4.788, 7.575], [5.279, 0.99, 10.664], [7.844, 1.763, 0.174], [10.102, 10.945, 6.958], [8.765, 8.984, 4.046], [2.959, 4.709, 1.946], [5.91, 5.622, 2.671], [8.607, 4.28, 1.432], [3.521, 2.269, 2.147], [10.331, 10.135, 2.377], [0.206, 7.893, 9.144], [7.439, 3.79, 4.515], [1.863, 9.808, 2.649], [6.071, 9.116, 5.273], [7.749, 0.144, 2.57], [10.106, 8.074, 0.815], [9.891, 5.474, 10.1], [4.647, 10.306, 2.674], [7.731, 9.424, 6.99], [8.375, 3.381, 7.185], [10.976, 5.264, 7.893], [2.62, 9.516, 9.259], [2.864, 7.36, 7.374], [1.128, 3.403, 0.116], [8.407, 0.751, 8.978]], "Sc": [[0.574, 8.403, 2.135], [8.286, 2.501, 2.096]], "Si": [[1.978, 7.811, 6.074], [0.068, 0.737, 6.071], [5.819, 7.236, 2.179]], "Ta": [[4.538, 6.328, 7.461], [0.431, 5.34, 4.417], [8.45, 9.694, 2.103], [2.923, 0.186, 2.65], [0.282, 4.226, 9.562], [4.135, 10.629, 10.311], [4.364, 9.348, 4.319], [1.724, 3.24, 1.832], [6.187, 2.651, 10.829], [6.052, 5.076, 4.754], [2.036, 7.439, 9.874], [2.526, 10.359, 7.52], [2.471, 3.365, 6.862], [8.252, 0.171, 7.251], [8.036, 8.169, 5.448], [9.062, 2.983, 5.326], [9.957, 9.033, 10.35], [9.816, 6.719, 8.176], [5.79, 7.309, 10.111], [7.108, 4.274, 8.169], [4.688, 3.892, 2.138], [9.567, 1.103, 10.591]]}}, "structure_relaxed_by_dft": {"cubic_cell_side_angstrom": 11.059, "positions_angstrom": {"Al": [[10.67, 0.75, 2.976], [5.846, 9.444, 7.045], [5.012, 1.471, 7.764], [8.428, 5.194, 0.021]], "O": [[4.745, 6.439, 5.622], [5.879, 4.591, 6.666], [7.365, 6.594, 10.773], [5.879, 2.67, 8.721], [3.263, 11.01, 4.542], [3.067, 10.911, 0.648], [8.058, 1.281, 5.775], [9.522, 7.506, 6.444], [3.959, 2.22, 6.593], [1.38, 3.12, 8.353], [1.548, 5.63, 9.911], [5.018, 7.13, 0.725], [7.312, 6.564, 4.805], [1.711, 8.025, 0.403], [3.872, 6.975, 9.531], [4.079, 9.761, 6.617], [9.851, 4.772, 5.037], [0.96, 6.587, 5.755], [10.784, 10.716, 10.041], [8.599, 10.142, 0.144], [5.685, 5.599, 8.931], [10.68, 2.335, 6.128], [10.135, 2.671, 9.768], [0.128, 0.21, 4.592], [2.794, 8.246, 4.8], [7.109, 8.163, 2.057], [8.1, 5.859, 7.972], [0.459, 4.037, 2.906], [4.668, 3.938, 4.071], [9.53, 2.098, 3.699], [6.172, 2.684, 1.796], [5.431, 9.25, 10.197], [1.773, 4.046, 5.211], [6.115, 0.132, 7.443], [3.705, 0.571, 8.618], [1.296, 9.179, 6.688], [4.925, 4.023, 0.162], [10.054, 1.43, 1.304], [5.676, 7.889, 7.911], [1.558, 0.851, 6.832], [0.351, 6.744, 3.197], [1.27, 1.391, 2.53], [7.486, 4.009, 10.05], [8.784, 8.186, 9.14], [4.771, 7.802, 3.245], [3.299, 4.71, 7.474], [5.263, 0.993, 10.623], [7.825, 1.757, 0.205], [10.111, 10.952, 7.0], [8.791, 8.933, 4.007], [2.927, 4.695, 1.927], [5.887, 5.606, 2.645], [8.592, 4.275, 1.456], [3.513, 2.265, 2.142], [10.322, 10.115, 2.352], [0.201, 7.874, 9.081], [7.389, 3.788, 4.525], [1.902, 9.763, 2.66], [6.082, 9.073, 5.263], [7.75, 0.143, 2.564], [10.015, 8.042, 0.853], [9.859, 5.479, 10.065], [4.68, 10.296, 2.724], [7.741, 9.385, 6.982], [8.363, 3.349, 7.176], [10.909, 5.221, 7.85], [2.627, 9.498, 9.203], [2.805, 7.317, 7.399], [1.122, 3.378, 0.095], [8.363, 0.768, 8.968]], "Sc": [[0.577, 8.401, 2.136], [8.254, 2.5, 2.114]], "Si": [[1.947, 7.785, 6.077], [0.074, 0.769, 6.06], [5.786, 7.22, 2.151]], "Ta": [[4.473, 6.232, 7.475], [0.432, 5.321, 4.388], [8.437, 9.648, 2.088], [2.946, 0.2, 2.674], [0.276, 4.197, 9.52], [4.118, 10.597, 10.276], [4.354, 9.299, 4.34], [1.696, 3.211, 1.821], [6.177, 2.646, 10.802], [5.991, 5.096, 4.754], [2.029, 7.422, 9.792], [2.54, 10.364, 7.469], [2.402, 3.237, 6.779], [8.237, 0.176, 7.24], [8.031, 8.149, 5.421], [9.018, 3.002, 5.315], [9.955, 8.989, 10.33], [9.77, 6.693, 8.154], [5.792, 7.284, 10.054], [7.081, 4.256, 8.151], [4.667, 3.911, 2.124], [9.54, 1.084, 10.574]]}}, "run_times": ["melt and quench on the learned potential PET-MAD-S 1.6 (with VASP's single points, to correct its pressure), 6 runs (97 to 101 atoms): 10,707 to 11,776 s each on 4 vCPUs (AMD EPYC).", "r²SCAN+rVV10 relaxation in VASP, 6 runs (97 to 101 atoms): 541 to 1,659 s each on 16 vCPUs (AMD EPYC, Intel Xeon).", "r²SCAN response to a field in VASP, 4 runs (97 to 101 atoms): 1,558 to 2,792 s each on 16 vCPUs (AMD EPYC, Intel Xeon).", "r²SCAN+rVV10 force constants in VASP, 4 runs (97 to 101 atoms): 361 to 1,055 s each on 16 vCPUs (AMD EPYC, Intel Xeon).", "r²SCAN+rVV10 elastic constants in VASP, 5 runs (97 to 101 atoms): 578 to 1,410 s each on 16 vCPUs (AMD EPYC, Intel Xeon).", "HSE06 levels in VASP, 4 runs (97 to 101 atoms): 194 to 1,828 s each on 16 vCPUs (AMD EPYC, Intel Xeon).", "r²SCAN optical spectrum in VASP, 4 runs (97 to 101 atoms): 684 to 1,187 s each on 16 vCPUs (AMD EPYC, Intel Xeon).", "r²SCAN response to a field in VASP (again, by damped steps, as the Born charges had missed their sum rule) (101 atoms): 3,321 s on 16 vCPUs (Intel Xeon).", "r²SCAN+rVV10 elastic constants in VASP, with no result: 1,041 s on 16 vCPUs (Intel Xeon)."]}